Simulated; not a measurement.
{"formula": "CsRbAgBi", "space_group": "P2_1/m", "property": "Bader charges", "method": {"name": "r²SCAN+rVV10, with Bader's analysis of the density", "program": "our DFT code", "known_error": "In our tests on over 100 crystals, our DFT code's and VASP's mean charges of an element differed by 0.01 e in the median, and by about 0.3 e at most, in perchlorates, where our DFT code's match a calculation with all the electrons."}, "notes": ["A Bader charge is not an oxidation state: in a salt it's usually smaller, and in an alloy it also counts how the atoms share the space.", "Our own script averages the atoms' charges, and gives any maximum of the density on a bond between two like atoms of a non-metal or metalloid to those atoms.", "The values leave out spin–orbit coupling.", "The remaining notes are on the crystal's structure and ground state.", "The gap in r²SCAN+rVV10 is typically 20 to 30% too narrow, by our tests.", "With spin–orbit coupling a gap in r²SCAN+rVV10 is usually too narrow, so it needn't be nearer the real one than the gap without."], "structure": {"cell": {"a": 6.688, "b": 6.657, "c": 7.573, "beta": 106.71}, "sites": [["Cs", "2e", 0.4543, 0.25, 0.8337], ["Rb", "2e", 0.8114, 0.25, 0.5118], ["Ag", "2a", 0, 0, 0], ["Bi", "2e", 0.2353, 0.25, 0.2729]], "relaxed_in": "r²SCAN+rVV10", "starting_structure": "a calculated one from the Open Quantum Materials Database"}, "values": {"mean_charges_e": {"Cs": 0.69, "Rb": 0.71, "Ag": -0.34, "Bi": -1.06}, "mean_basin_volumes_Å3": {"Cs": 41.7, "Rb": 31.8, "Ag": 33.9, "Bi": 54.0}}, "ground_state": {"method": "r²SCAN+rVV10", "program": "our DFT code", "energy_above_hull_meV_per_atom": 0, "magnetic_order": "none"}, "run_times": {"this_property": ["Our DFT code, r²SCAN+rVV10 single point with Bader charges (8 atoms, 120 k-points): 36 s on 4 vCPUs (Intel Xeon)."]}}